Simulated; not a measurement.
{"formula": "BaAsH", "space_group": "P2_1/m", "property": "refractive index and optical absorption", "method": {"name": "r²SCAN+rVV10 by independent particles, moved to HSE06's gap, without excitons, local fields, phonons or spin–orbit coupling", "program": "dft", "known_error": "In our tests on 54 crystals with direct gaps over 1.2 eV, it missed the refractive index measured below the gap by 3% on average, while Abbe numbers were about a quarter too high, and absorption near the edge was often only half the measured."}, "notes": ["The onsets share the error of HSE06's gap. In our tests on 150 semiconductors to which it gave 1 to 4 eV, HSE06 missed the measured gap by 0.3 eV on average, and was up to about 1 eV too narrow in ionic ones."], "caution": "Some of these results are doubtful; see the notes after them.", "values": {"refractive_index_at_long_wavelengths": 2.53, "electronic_permittivity": 6.38, "refractive_index_at_589_nm": 2.86, "refractive_index_at_589_nm_by_polarisation": {"at 38° from c": 2.81, "at 31° from a": 2.88, "along b": 2.9}, "birefringence_at_long_wavelengths": 0.077, "birefringence_at_589_nm": 0.087, "abbe_number": null, "onset_of_direct_absorption_at_1_per_μm_eV": 1.67, "onset_above_band_gap_eV": 0.54, "onset_of_direct_absorption_at_10_per_μm_eV": 2.0, "direct_absorption_at_589_nm_per_μm": 11, "efficiency_of_an_ideal_solar_cell_0.5_μm_thick_by_direct_absorption_percent": 18.8}, "structure": {"cell": {"a": 4.606, "b": 5.006, "c": 6.798, "beta": 97.1}, "sites": [["Ba", "2e", 0.2441, 0.25, 0.2532], ["As", "2e", 0.2596, 0.25, 0.7573], ["H", "2e", 0.9719, 0.25, 0.6142]], "relaxed_in": "r²SCAN+rVV10", "starting_structure": "a calculated one from the Alexandria database"}, "ground_state": {"method": "r²SCAN+rVV10", "program": "dft", "energy_above_hull_meV_per_atom": 0, "magnetic_order": "none"}, "notes_on_the_results": {"notes": ["Every transition is moved up by 0.39 eV, which makes the least direct gap 1.26 eV, as in HSE06. The band gap in HSE06 is 1.14 eV, and without phonons nothing is absorbed between the two.", "The transition across r²SCAN+rVV10's least direct gap, at Γ, is forbidden or nearly so: its Kane energy 2|p|²/m is under 0.01 eV. The first transition at that point whose mean Kane energy is 1 eV or more lies 0.53 eV higher.", "Direct absorption that is under 1 per μm, but can still matter in a thick piece, begins at the least direct gap of 1.26 eV.", "The polarisations' onsets lie close together: their spread, from where one reaches 1 per μm to where all do, is 0.07 eV.", "Up to 8 eV, the mean ε₂, smoothed by 0.1 eV, has a peak of 7.8 at 5.8 eV.", "Light of 589 nm lies above the direct gap, so the index there is the real part of a complex one, which we haven't tested and which can change fast with the wavelength. The mean index doesn't rise from 656 nm to 486, where it is 3.00 and 2.76, so it has no Abbe number.", "Sunlight (AM1.5G) offers 43.0 mA/cm² above the band gap of 1.14 eV, of which a film 500 nm thick on a mirror, with no reflection at its front, absorbs 24.6 by direct transitions. With only the radiative loss of a perfect absorber with that gap, a film's efficiency would be 18.8%.", "Spin–orbit coupling, which is left out, narrows the least direct gap by 0.12 eV, and may move the onsets by as much.", "The remaining notes are on the crystal's structure and ground state.", "At its size, the gap in r²SCAN+rVV10 is typically 20 to 40% too narrow, by our tests, and can be under half the real one."]}, "run_times": {"this_property": ["HSE06 single point with band energies (6 atoms, 96 k-points, bands at 4 k-points): 13 s on 16 vCPUs (Intel Xeon).", "r²SCAN+rVV10 single point with independent-particle optics (6 atoms, 200 k-points, 65 bands, k·p interpolation between the k-points): 43 s on 4 vCPUs (Intel Xeon).", "r²SCAN+rVV10 single point with independent-particle optics (6 atoms, 200 k-points, 1 k-point for the optics, 20 empty bands): 22 s on 4 vCPUs (Intel Xeon).", "Together these used 7.8 vCPU-minutes."]}}